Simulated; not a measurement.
{"formula": "La3TaO7", "space_group": "Cmcm", "property": "point defect", "of": {"defect": "O vacancy", "site": ["O", "16h", 0.1242, 0.315, 0.533]}, "method": {"name": "r²SCAN supercell at one k-point, searched from several starting structures in PBEsol, corrected for its size, and set against HSE06's band edges", "program": "VASP 6.6.1, with our DFT code for the band edges and the permittivity, and pydefect 0.10.1 for the correction", "known_error": "Seven anion vacancies' levels were 0.6 eV from measured ones on average; formation energies were 0.5 eV off for Schottky and Frenkel pairs, nearly all in halides, and a like calculation of neutral oxygen vacancies was 0.8 eV off."}, "notes": ["Only the nearest neighbours are listed, so longer bonds may be left out. In such a compound of Ta, HSE06's gap may be too wide as well as too narrow, and the levels' depths err with it. The edges' error also passes into the formation energies of charged states, and of those with a shallow or localised carrier.", "The remaining notes are on the crystal's structure and ground state.", "In a wide-gap oxide of Ti, V, Nb, Ta, Mo or W, the gap in r²SCAN is typically 0 to 15% below the measured edge of absorption, by our tests."], "caution": "Some of these results are doubtful; see the notes after them.", "structure": {"cell": {"a": 11.198, "b": 7.58, "c": 7.778}, "sites": [["La", "4a", 0, 0, 0], ["La", "8g", 0.227, 0.2982, 0.25], ["Ta", "4b", 0, 0.5, 0], ["O", "4c", 0, 0.4375, 0.25], ["O", "8g", 0.1301, 0.0246, 0.25], ["O", "16h", 0.1242, 0.315, 0.533]], "relaxed_in": "r²SCAN", "starting_structure": "a calculated one from the Materials Project"}, "values": {"host_band_gap_eV": 5.0, "stable_charges": [2, 1, -1], "further_charges_may_be_stable": true, "transition_levels": [{"charges": "+2/+1", "above_valence_band_eV": 4.13, "below_conduction_band_eV": 0.86}, {"charges": "+1/-1", "above_valence_band_eV": 4.39, "below_conduction_band_eV": 0.6}], "formation_energy_with_fermi_level_at_valence_band_top_eV": {"+2": -6.83, "+1": -2.7, "0": 1.73, "-1": 6.09}, "formation_energy_with_fermi_level_in_mid_gap_eV": -1.83, "growth_for_these_energies": {"favours_the_defect": "most", "chemical_potentials_from_elements_at_0_K_eV": {"O": -5.0}, "in_equilibrium_with": ["elemental Ta", "solid La₂O₃ from the Materials Project"]}, "opposite_growth": {"chemical_potentials_from_elements_at_0_K_eV": {"O": -1.1}, "in_equilibrium_with": ["O₂ gas at 1000 K and 1 bar"], "adds_to_formation_energy_eV": 3.9}, "unpaired_electrons": {"+2": 0, "+1": 1, "-1": 1}, "capture_of_a_carrier": {"charge_before": 1, "captures": "hole", "zero_phonon_line_eV": 4.13, "relaxation_energy_eV": 1.2, "mean_phonon_energy_meV": 46, "huang_rhys_factor": 25.9, "classical_barrier_to_nonradiative_capture_eV": 1.79, "emission_peak_if_radiative_eV": 2.93, "emission_width_at_300_K_eV": 0.66}}, "ground_state": {"method": "r²SCAN", "program": "our DFT code", "energy_above_hull_meV_per_atom": 0, "magnetic_order": "none"}, "notes_on_the_results": {"notes": ["By its imaginary polar vibration the perfect crystal would distort at 0 K, and these numbers are for the undistorted form.", "Charges from +2 to −2 were calculated, in a supercell of 66 atoms whose images lie 10.3 Å apart. There, at one mean-value k-point, away from Γ, VASP relaxed 13 defect structures with PBEsol, and then, with r²SCAN, the best at each charge that the defect held. A relaxation stops, often at its first step in the second functional, once it is predicted to gain under 4 meV more in the first or 8 meV in the second, and that gain is counted. One that runs out of steps may have up to 50 meV left. The size correction (after Kumagai and Oba) uses a static permittivity taken as 29 to over 200 by axis. In our DFT code's perturbation theory with r²SCAN a polar vibration is imaginary, at 32i cm⁻¹, so the crystal has no static permittivity of its own, and that vibration is taken as real and very soft. Of three sites it is on the one that is lowest at a charge of +2, by 0.58 and 1.37 eV in PBEsol. Its other charges were started only there, and on another site its levels may differ.", "Aligned by the mean electrostatic potential, HSE06's valence-band top lies 0.66 eV below r²SCAN's, and its conduction-band bottom 0.36 eV above r²SCAN's, whose gap is 3.98 eV with the supercell's settings. These values leave out spin–orbit coupling, which narrows the ground state's gap by 0.03 eV. Unless it is said below, a deep level stays put while those edges move, so its depth changes by that edge's shift.", "The level (+1/−1) takes more than one electron at once, but there the charge 0 lies 0.03 eV higher, so near that a negative U isn't shown. It isn't clear whether one of its orbitals shifts with a band edge from r²SCAN to HSE06, which leaves its level (−1/−2) unsettled.", "At a charge of +2, one O atom nearby moves 1.3 Å, to lie between two empty sites, and then has 1 Ta at 1.91 Å and 2 La at 2.60 Å. At a charge of +1, with one unpaired electron and 59% of the atoms' spin on one Ta and two La, its nearest Ta (at first 1.99 Å away) moves about 0.05 Å outwards. At a charge of −1, with one unpaired electron and 56% of the atoms' spin on one Ta, its nearest Ta (at first 1.99 Å away) moves about 0.05 Å inwards. At a charge of −2, its nearest Ta (at first 1.99 Å away) moves about 0.1 Å inwards.", "At a charge of +1 the defect can capture a hole from the valence-band top, which frees 4.13 eV. The atoms then move, by 4.2 amu^½ Å in mass-weighted distance, and give 1.20 eV to phonons, so the emission peaks at 2.93 eV. Of that relaxation, 0.36 eV is the correction for the cell's size, mostly for the ions' polarisation beyond it. The motion and its forces are only those within the cell. By the forces that set off that motion, the phonons' mean energy is 46 meV, and so the Huang–Rhys factor is 26. That makes the band 0.56 eV wide at half its height in the cold, and 0.66 eV at 300 K. The two states' parabolas cross 1.8 eV up, which is the classical barrier to capture without light. Any error in HSE06's gap passes into these energies. Stiff modes rule the phonons' mean energy, so the Huang–Rhys factor is a lower bound. In our tests in GaN, this method's emission peaks were 0.15 to 0.9 eV too low.", "The energy at a charge of −2 turns on whether one of its orbitals shifts with a band edge from r²SCAN to HSE06, so neither that nor its levels are settled. Whether a charge more negative than −1 is stable isn't known, since that turns on an energy that this method can't give.", "These numbers aren't settled, and are only for information. With the Fermi level at the valence-band top, the formation energy came out at 10.77 eV at a charge of −2. Counted from the valence-band top, the runs put the level (−1/−2) at 4.67 eV.", "O₂ is taken as no richer than at 1000 K and 1 bar, and all else is at 0 K. With the Fermi level less than 3.42 eV above the valence-band top its energy is below zero, so it would form until it had pushed the Fermi level back."]}, "run_times": {"this_property": ["Our DFT code, r²SCAN single point (22 atoms, 36 k-points): 16 s on 4 vCPUs (AMD EPYC).", "Our DFT code, HSE06 single point with band energies (22 atoms, 3×3×3 k-mesh, bands at 4 k-points): 2.4 min on 16 vCPUs (AMD EPYC).", "Our DFT code, r²SCAN single point with band energies (22 atoms, 64 k-points, bands at 4 k-points): 23 s on 4 vCPUs (AMD EPYC).", "Our DFT code, r²SCAN DFPT Γ-point phonons, permittivity and Born charges with their ground state (22 atoms, 36 k-points, further k-points of its own for the field's response): 61 s on 16 vCPUs (AMD EPYC).", "Our DFT code, r²SCAN DFPT Γ-point phonons with their ground state (22 atoms, 128 k-points): 2.0 min on 16 vCPUs (AMD EPYC).", "pydefect, finite-size charge corrections, 16 runs: 2 to 4 s each on 4 vCPUs (AMD EPYC), summing to 46 s.", "Its runs, timed or not, include those on the perfect crystal, and any on an element, but not those behind its hull of competing phases."]}}